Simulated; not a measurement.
{"formula": "Na2BaMg(PO4)2", "space_group": "P-3", "property": "Seebeck coefficient against doping and temperature", "of": {"carriers": "holes"}, "method": {"name": "Boltzmann equation at a constant relaxation time, on HSE06's bands with spin–orbit coupling, as our own script fitted them to its levels and r²SCAN's", "program": "The DFT code and BoltzTraP2 26.3.1", "known_error": "In our only tests with gaps over 1 eV in r²SCAN, on three oxides and TiCoSb, whose gaps reach 2.2 eV, it fell short of all 14 measured coefficients, typically by a third."}, "notes": ["BoltzTraP2 interpolated the bands from 75 k-points that symmetry leaves distinct, and misses further points near the edges by about 2 meV.", "Each mass is that of one parabolic band with as many holes and the same conductivity or Seebeck coefficient.", "The values without an axis are for grains of all orientations side by side.", "While one sign of carrier conducts, the coefficient depends on how the relaxation time changes with energy, and not on its length. The second set of values has scattering in proportion to the density of states, which in doped crystals missed measurements by more, nearly always falling short, and sometimes had the wrong sign.", "Doping only moves the Fermi level in the static crystal's bands, which is crude at 10²¹ per cm³. Phonon drag and polarons are left out, and whether the crystal can be so doped or so heated isn't calculated.", "The remaining notes are on the crystal's structure and ground state.", "The gap in r²SCAN is typically 20 to 30% too narrow, by our tests."], "caution": "Some of these results are doubtful; see the notes after them.", "values": {"net_doping_per_cm3": [1e+18, 1e+19, 1e+20, 1e+21], "seebeck_coefficient_microvolt_per_K": {"300 K": [771, 573, 376, 193], "600 K": [836, 638, 439, 241], "900 K": [861, 663, 464, 265]}, "seebeck_coefficient_with_scattering_by_density_of_states_microvolt_per_K": {"300 K": [682, 485, 292, 137], "600 K": [802, 604, 407, 218], "900 K": [843, 645, 447, 250]}, "seebeck_coefficient_by_axis_microvolt_per_K": {"a": {"300 K": [772, 574, 378, 196], "600 K": [840, 642, 444, 246], "900 K": [867, 669, 471, 272]}, "c": {"300 K": [770, 572, 375, 191], "600 K": [833, 634, 436, 238], "900 K": [856, 658, 459, 259]}}, "conductivity_over_relaxation_time_1e18_per_ohm_m_s": {"300 K": [0.007, 0.07, 0.69, 6.5], "600 K": [0.0056, 0.056, 0.56, 5.4], "900 K": [0.0046, 0.046, 0.46, 4.5]}, "conductivity_over_relaxation_time_by_axis_1e18_per_ohm_m_s": {"a": {"300 K": [0.0043, 0.043, 0.43, 4.0], "600 K": [0.0036, 0.036, 0.35, 3.4], "900 K": [0.003, 0.03, 0.3, 2.9]}, "c": {"300 K": [0.012, 0.12, 1.2, 11], "600 K": [0.0096, 0.096, 0.96, 9.2], "900 K": [0.0079, 0.079, 0.78, 7.6]}}, "fermi_level_below_the_valence_band_top_eV": {"300 K": [-0.16, -0.1, -0.04, 0.03], "600 K": [-0.39, -0.27, -0.15, -0.02], "900 K": [-0.63, -0.45, -0.27, -0.08]}, "conductivity_mass_in_electron_masses": {"300 K": [4.0, 4.0, 4.1, 4.3], "600 K": [5.0, 5.0, 5.1, 5.2], "900 K": [6.1, 6.1, 6.1, 6.3]}, "seebeck_mass_in_electron_masses": {"300 K": [8.6, 8.6, 8.7, 9.0], "600 K": [7.1, 7.1, 7.1, 6.8], "900 K": [5.7, 5.7, 5.7, 5.5]}, "highest_power_factor_over_relaxation_time_1e10_W_per_m_K2_s": {"300 K": 24, "600 K": 31, "900 K": 31}, "doping_at_that_power_factor_per_cm3": {"300 K": 1e+21, "600 K": 1e+21, "900 K": 1e+21}, "seebeck_coefficient_at_that_power_factor_microvolt_per_K": {"300 K": 193, "600 K": 241, "900 K": 265}, "gap_of_these_bands_eV": 7.09}, "structure": {"cell": {"a": 5.299, "c": 6.966}, "sites": [["Na", "2d", "1/3", "2/3", 0.3203], ["Ba", "1a", 0, 0, 0], ["Mg", "1b", 0, 0, 0.5], ["P", "2d", "1/3", "2/3", 0.7563], ["O", "2d", "1/3", "2/3", 0.9754], ["O", "6g", 0.1282, 0.3565, 0.678]], "relaxed_in": "r²SCAN", "starting_structure": "a measured one from the Crystallography Open Database"}, "ground_state": {"method": "r²SCAN", "program": "dft", "energy_above_hull_meV_per_atom": 0, "magnetic_order": "none"}, "notes_on_the_results": {"notes": ["The bands are r²SCAN's, corrected by a fit to HSE06's own levels at 46 k-points. Near the edges the fit misses a point that is left out of it by about 1 meV, on average.", "The bands have a gap of 7.09 eV, against a gap of 6.07 eV in r²SCAN with spin–orbit coupling.", "Within 0.3 eV of their top, the valence bands have maxima at a point near k = (0.67, −0.33, 0.02) (2 valleys), at A (one valley, 0.03 eV lower), at A (one valley, 0.05 eV lower) and at M (3 valleys, 0.18 eV lower). Here k is in the reciprocal axes of the conventional cell. Valleys with a barrier of under 15 meV between them count as one.", "The highest power factor is sought among the dopings of 10¹⁷ to 10²¹ per cm³ that give the coefficient the carriers' own sign, and leave the Fermi level within 0.5 eV of the gap. At 300, 600 and 900 K it is still rising at one of those limits."]}, "run_times": {"this_property": ["r²SCAN+SOC single point with band energies, 4 runs (14 atoms, 72 k-points): from 8 s (bands at 8 k-points) to 21 s (bands at 63 k-points) on 16 vCPUs (AMD EPYC), summing to 55 s.", "Gaussian-process model of a hybrid's correction to the bands, 3 runs: 1 to 2 s each on 4 vCPUs, summing to 5 s.", "HSE06+SOC single point with band energies, 2 runs (14 atoms, 24 k-points, light settings): 95 s (bands at 21 k-points) and 1.7 min (bands at 17 k-points) on 16 vCPUs (AMD EPYC).", "BoltzTraP2, band interpolation and Boltzmann transport (14 atoms, 7 bands, 75 irreducible k-points): 5 s on 4 vCPUs (AMD EPYC).", "BoltzTraP2, band interpolation and search for valleys (14 atoms, 7 bands, 75 irreducible k-points): 2 s on 4 vCPUs (AMD EPYC).", "Together these used 68 vCPU-minutes."]}}